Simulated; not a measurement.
{"series": "XPS lines: the vacancy at site 220 in a stack of HfO₂/SiO₂ on Si(001), and in stacks of the same bonding, by the high-κ layer's share of Zr", "what_changes": "the high-κ layer's share of Zr. The atom with the hole differs too, as each member says", "about": "These values are gathered from the members' own records, and the series may have further members that aren't given here. A pair of members is compared in the methods that have both. The methods disagree on it if two put it in opposite orders, each by more than any stated margin, and it's otherwise too close to tell if one is within that margin. Signs are counted likewise. A percentage is null where the mean size is within the margin. Agreement between methods doesn't show that they're right.", "quantities": [{"quantity": "the change that the defect makes in an atom's O 1s binding energy, in eV, with the defect in charge 0", "methods_and_checks": ["XPS binding energies by ΔSCF in VASP 6.6.1, with plane waves to 420 eV and PAW potentials, in the screened hybrid HSE06, the meta-GGA r²SCAN and the GGA PBEsol, each self-consistent. A binding energy is the total energy with one core electron taken from one atom, less the ground state's, with the atoms held. The valence electrons relax about the hole. The hole is spherical and has no spin, and the other core electrons are frozen, so there are no multiplets, spin–orbit splittings, satellites or widths. The structures were relaxed beforehand in our DFT code's HSE06. The runs have the one k-point (¼, ¼, ¼). The electron leaves the cell, and the hole's periodic images are removed by this study's own solution of Komsa and Pasquarello's model, with the layers' calculated optical permittivities. That leaves a lone hole at its nearest interface, with the thick layer on each side going on for ever, and with any layer of under 8.5 Å between them as it is. No layer has free carriers. The defect has the lowest form that a search found near its site, from starts that were built by rule or proposed by learned potentials. It's named as it was built, and its bonds show what it became. Only a few of the added and near atoms have a hole. Most near ones were picked for a bond to an added atom or for the largest change of their potential in our DFT code, so they aren't typical. Each charge has the spin that a search for lower electronic states found in our DFT code, and keeps it with the hole. Of the charges that stayed at the defect, those given are up to three that HSE06 has lowest as the Fermi level crosses the gap of Si, with the one at its top, and the neutral one of a bare O vacancy. None under −4 was tried, and those over +4 only for some impurities and added protons. The defect's own images are removed by that model too, with static permittivities, and its cell is lined up with the clean stack at the far atoms. Each binding energy is calculated as a difference from the same line in a gas, and put on an absolute scale by the measured O 1s at 539.9 eV in H₂O (as given in Huang, J. Chem. Theory Comput., 20, 7990, 2024). A shift uses no measured value. The valence edge of Si is its bulk's, at the layer's middle in the clean stack, in each functional's own bands, and a crystal's includes spin–orbit coupling. Its distance from this cell's last filled level is our DFT code's, with r²SCAN's for PBEsol. A measurement from the Fermi level is higher by that level's height over the edge. Against measurements, this study's HSE06 values (r²SCAN's at metals) were off on average by 0.32 eV (28.4%) in 55 shifts of atoms at interfaces or defects (with the right sign in 50 of the 51 of 0.3 eV or more), 0.33 eV (12.1%) in 16 shifts between layers (with the right sign in 16 of the 16 of 0.3 eV or more) and 0.42 eV (42% of a typical shift of 1 eV) in 38 lines counted from another element's or from a metal's Fermi level. Our marks are 25% with nine right signs in ten for each of the first two groups, and 0.5 eV for the third. By those, the first misses. Without GeO₂'s values, whose miss led us to change Ge's PAW file, the first group was 0.29 eV (26.6%) off, and the first misses. 49 more measured values have no calculated one. A measured peak's assignment to a bonding is itself often inferred, and some were measured on another shell, as Ga's and Ge's 3d. Of the shifts in the first two groups, O's 12 were 0.50 eV (32.1%) off. As a test of the frozen core, HSE06's shifts between gas molecules were set against all-electron ΔSCF in PySCF: O 1s was, on average over 15 shifts, 0.02 eV (1%) off. Each value is one atom's, in one small model, and atoms of one bonding differ by a few tenths of an eV in a glass. The core is frozen but for the hole."], "members": [{"member": "0%: a vacancy of O (built at O220), 2.2 Å into the amorphous SiO₂ from interface 1: O236, 2.6 Å from the defect's centre, with bonds to two Si", "HSE06": -0.38, "r²SCAN": -0.38, "PBEsol": -0.38}, {"member": "100%: a vacancy of O (built at O220), 2.2 Å into the amorphous SiO₂ from interface 1: O236, 2.6 Å from the defect's centre, with bonds to two Si", "HSE06": -0.38, "r²SCAN": -0.39, "PBEsol": -0.38}, {"member": "48%: a vacancy of O (built at O220), 2.2 Å into the amorphous SiO₂ from interface 1: O236, 2.6 Å from the defect's centre, with bonds to two Si", "HSE06": -0.38, "r²SCAN": -0.39, "PBEsol": -0.38}], "agreement": {"margin": 0.1, "all methods": {"on_each_member's_sign": {"agree": 3, "disagree": 0}, "on_each_pair's_order": {"agree": 0, "disagree": 0, "too_close_to_tell": 3}}, "r²SCAN against HSE06": {"on_each_member's_sign": {"agree": 3, "disagree": 0}, "on_each_pair's_order": {"agree": 0, "disagree": 0, "too_close_to_tell": 3}, "mean_difference": -0.00667, "mean_absolute_difference_as_percent_of_the_mean_size": 1.8, "mean_absolute_difference_in_changes_between_members_as_percent_of_their_mean_size": null}, "PBEsol against HSE06": {"on_each_member's_sign": {"agree": 3, "disagree": 0}, "on_each_pair's_order": {"agree": 0, "disagree": 0, "too_close_to_tell": 3}, "mean_difference": 0.0, "mean_absolute_difference_as_percent_of_the_mean_size": 0.0, "mean_absolute_difference_in_changes_between_members_as_percent_of_their_mean_size": null}}}, {"quantity": "the change that the defect makes in an atom's Si 2p binding energy, in eV, with the defect in charge 0", "methods_and_checks": ["XPS binding energies by ΔSCF in VASP 6.6.1, with plane waves to 420 eV and PAW potentials, in the screened hybrid HSE06, the meta-GGA r²SCAN and the GGA PBEsol, each self-consistent. A binding energy is the total energy with one core electron taken from one atom, less the ground state's, with the atoms held. The valence electrons relax about the hole. The hole is spherical and has no spin, and the other core electrons are frozen, so there are no multiplets, spin–orbit splittings, satellites or widths. The structures were relaxed beforehand in our DFT code's HSE06. The runs have the one k-point (¼, ¼, ¼). The electron leaves the cell, and the hole's periodic images are removed by this study's own solution of Komsa and Pasquarello's model, with the layers' calculated optical permittivities. That leaves a lone hole at its nearest interface, with the thick layer on each side going on for ever, and with any layer of under 8.5 Å between them as it is. No layer has free carriers. The defect has the lowest form that a search found near its site, from starts that were built by rule or proposed by learned potentials. It's named as it was built, and its bonds show what it became. Only a few of the added and near atoms have a hole. Most near ones were picked for a bond to an added atom or for the largest change of their potential in our DFT code, so they aren't typical. Each charge has the spin that a search for lower electronic states found in our DFT code, and keeps it with the hole. Of the charges that stayed at the defect, those given are up to three that HSE06 has lowest as the Fermi level crosses the gap of Si, with the one at its top, and the neutral one of a bare O vacancy. None under −4 was tried, and those over +4 only for some impurities and added protons. The defect's own images are removed by that model too, with static permittivities, and its cell is lined up with the clean stack at the far atoms. Each binding energy is calculated as a difference from the same line in a gas, and put on an absolute scale by the measured Si 2p at 107.3 eV in SiH₄ (as given in Ozaki, arXiv:1607.05544, 2016). A shift uses no measured value. The valence edge of Si is its bulk's, at the layer's middle in the clean stack, in each functional's own bands, and a crystal's includes spin–orbit coupling. Its distance from this cell's last filled level is our DFT code's, with r²SCAN's for PBEsol. A measurement from the Fermi level is higher by that level's height over the edge. Against measurements, this study's HSE06 values (r²SCAN's at metals) were off on average by 0.32 eV (28.4%) in 55 shifts of atoms at interfaces or defects (with the right sign in 50 of the 51 of 0.3 eV or more), 0.33 eV (12.1%) in 16 shifts between layers (with the right sign in 16 of the 16 of 0.3 eV or more) and 0.42 eV (42% of a typical shift of 1 eV) in 38 lines counted from another element's or from a metal's Fermi level. Our marks are 25% with nine right signs in ten for each of the first two groups, and 0.5 eV for the third. By those, the first misses. Without GeO₂'s values, whose miss led us to change Ge's PAW file, the first group was 0.29 eV (26.6%) off, and the first misses. 49 more measured values have no calculated one. A measured peak's assignment to a bonding is itself often inferred, and some were measured on another shell, as Ga's and Ge's 3d. Of the shifts in the first two groups, Si's 36 were 0.20 eV (10.8%) off. As a test of the frozen core, HSE06's shifts between gas molecules were set against all-electron ΔSCF in PySCF: Si 2p was, on average over 5 shifts, 0.26 eV (12%) too large. Each value is one atom's, in one small model, and atoms of one bonding differ by a few tenths of an eV in a glass. The core is frozen but for the hole."], "members": [{"member": "0%: a vacancy of O (built at O220), 2.2 Å into the amorphous SiO₂ from interface 1: Si160, 1.2 Å from the defect's centre, with bonds to three O and one Si", "HSE06": -0.67, "r²SCAN": -0.74}, {"member": "0%: a vacancy of O (built at O220), 2.2 Å into the amorphous SiO₂ from interface 1: Si251, 1.4 Å from the defect's centre, with bonds to three O and one Si", "HSE06": -0.66, "r²SCAN": -0.72, "PBEsol": -0.65}, {"member": "100%: a vacancy of O (built at O220), 2.2 Å into the amorphous SiO₂ from interface 1: Si160, 1.2 Å from the defect's centre, with bonds to three O and one Si", "HSE06": -0.68, "r²SCAN": -0.75, "PBEsol": -0.67}, {"member": "100%: a vacancy of O (built at O220), 2.2 Å into the amorphous SiO₂ from interface 1: Si251, 1.4 Å from the defect's centre, with bonds to three O and one Si", "HSE06": -0.67, "r²SCAN": -0.73, "PBEsol": -0.64}, {"member": "48%: a vacancy of O (built at O220), 2.2 Å into the amorphous SiO₂ from interface 1: Si160, 1.2 Å from the defect's centre, with bonds to three O and one Si", "HSE06": -0.68, "r²SCAN": -0.74, "PBEsol": -0.7}, {"member": "48%: a vacancy of O (built at O220), 2.2 Å into the amorphous SiO₂ from interface 1: Si251, 1.4 Å from the defect's centre, with bonds to three O and one Si", "HSE06": -0.66, "r²SCAN": -0.72, "PBEsol": -0.64}], "agreement": {"margin": 0.1, "all methods": {"on_each_member's_sign": {"agree": 6, "disagree": 0}, "on_each_pair's_order": {"agree": 0, "disagree": 0, "too_close_to_tell": 15}}, "r²SCAN against HSE06": {"on_each_member's_sign": {"agree": 6, "disagree": 0}, "on_each_pair's_order": {"agree": 0, "disagree": 0, "too_close_to_tell": 15}, "mean_difference": -0.0633, "mean_absolute_difference_as_percent_of_the_mean_size": 9.5, "mean_absolute_difference_in_changes_between_members_as_percent_of_their_mean_size": null}, "PBEsol against HSE06": {"on_each_member's_sign": {"agree": 5, "disagree": 0}, "on_each_pair's_order": {"agree": 0, "disagree": 0, "too_close_to_tell": 10}, "mean_difference": 0.01, "mean_absolute_difference_as_percent_of_the_mean_size": 2.7, "mean_absolute_difference_in_changes_between_members_as_percent_of_their_mean_size": null}}}]}